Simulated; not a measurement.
{"formula": "K2PdCl4F2", "space_group": "I4/mmm", "property": "refractive index and optical absorption", "method": {"name": "r²SCAN by independent particles, moved to HSE06's gap, without excitons, local fields, phonons or spin–orbit coupling", "program": "dft", "known_error": "In our tests on 54 crystals with direct gaps over 1.2 eV, it missed the refractive index measured below the gap by 3% on average, while Abbe numbers were about a quarter too high, and absorption near the edge was often only half the measured."}, "notes": ["The onsets share the error of HSE06's gap. We have no test on such crystals, and in our tests on nine compounds of Pd, Pt or Ir without moments, none an oxide, fluoride or chloride, HSE06 missed the measured gap by 0.3 eV on average, either way.", "Coordinates of k are in the reciprocal axes of the conventional cell.", "The remaining notes are on the crystal's structure and ground state.", "In our tests on compounds of Rh, Ir, Pd, Pt or Au with oxygen or a halogen, the gap in r²SCAN was typically 30 to 50% narrower than HSE06's, which may itself be too wide."], "caution": "Some of these results are doubtful; see the notes after them.", "structure": {"cell": {"a": 6.748, "c": 9.105}, "sites": [["K", "4d", 0, 0.5, 0.25], ["Pd", "2a", 0, 0, 0], ["Cl", "8h", 0.2425, 0.2425, 0], ["F", "4e", 0, 0, 0.2127]], "relaxed_in": "r²SCAN", "starting_structure": "a calculated one from the Alexandria database"}, "values": {"refractive_index_at_long_wavelengths": 1.88, "electronic_permittivity": 3.55, "refractive_index_at_589_nm": 1.99, "refractive_index_at_589_nm_by_polarisation": {"across c": 2.1, "along c": 1.74}, "birefringence_at_long_wavelengths": 0.265, "birefringence_at_589_nm": 0.357, "abbe_number": null, "onset_of_direct_absorption_at_1_per_μm_eV": 3.21, "onset_above_band_gap_eV": 0.87, "onset_of_direct_absorption_at_10_per_μm_eV": 3.52, "direct_absorption_at_589_nm_per_μm": 0, "efficiency_of_an_ideal_solar_cell_0.5_μm_thick_by_direct_absorption_percent": 2.3}, "ground_state": {"method": "r²SCAN", "program": "dft", "energy_above_hull_meV_per_atom": 38, "magnetic_order": "none"}, "notes_on_the_results": {"notes": ["Every transition is moved up by 1.14 eV, which makes the least direct gap 2.89 eV, as in HSE06. The band gap in HSE06 is 2.34 eV, and without phonons nothing is absorbed between the two.", "The transition across r²SCAN's least direct gap, at the zone-boundary point k = (0.5, 0.5, 0), is forbidden or nearly so: its Kane energy 2|p|²/m is under 0.01 eV. The first transition at that point whose mean Kane energy is 1 eV or more lies 1.38 eV higher.", "Direct absorption that is under 1 per μm, but can still matter in a thick piece, begins at the least direct gap of 2.89 eV.", "Some polarisation reaches 1 per μm at 3.16 eV, and at 3.77 eV all of them do, a spread of 0.61 eV. By axis, it is first reached at 3.16 eV across c and 3.77 eV along c.", "Up to 10 eV, the mean ε₂, smoothed by 0.1 eV, has peaks of 4.8 at 4.0 eV and 4.8 at 6.3 eV.", "The mean index rises by 0.0982 from 656 to 486 nm, for an Abbe number of 10.1, which doesn't count, since with phonons the crystal would absorb some of that light across its indirect gap.", "Sunlight (AM1.5G) offers 8.3 mA/cm² above the band gap of 2.34 eV, of which a film 500 nm thick on a mirror, with no reflection at its front, absorbs 1.3 by direct transitions. With only the radiative loss of a perfect absorber with that gap, a film's efficiency would be 2.3%. With so indirect a gap a real film also absorbs with a phonon's help, as silicon does, and could be far more efficient."]}, "run_times": {"this_property": ["HSE06 single point with band energies (9 atoms, 75 k-points, bands at 4 k-points): 15 s on 16 vCPUs (Intel Xeon).", "r²SCAN single point with independent-particle optics (9 atoms, 75 k-points, 83 bands, k·p interpolation between the k-points): 28 s on 4 vCPUs (Intel Xeon).", "r²SCAN single point with independent-particle optics (9 atoms, 75 k-points, 1 k-point for the optics, 21 empty bands): 9 s on 4 vCPUs (Intel Xeon).", "Together these used 6.5 vCPU-minutes."]}}